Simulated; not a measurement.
{"formula": "Mg3ZnS4", "space_group": "P-43m", "property": "point defect", "of": {"defect": "Li on Mg's site"}, "method": {"name": "r²SCAN supercell at one k-point, searched from several starting structures in PBEsol, corrected for its size, and set against HSE06's band edges", "program": "VASP 6.6.1, with our DFT code for the band edges and the permittivity, and pydefect 0.10.1 for the correction", "known_error": "Twenty-four acceptors' levels were 0.26 eV from measured ones on average, and mostly too deep, and localised holes were up to 0.8 eV too deep; formation energies were 0.5 eV off for Schottky and Frenkel pairs, nearly all in halides, and a like calculation of neutral oxygen vacancies was 0.8 eV off."}, "notes": ["This Li has no valence electron left to give once the defect's charge is −1, so at +1 the further holes are on the host's atoms. Only the nearest neighbours are listed, so longer bonds may be left out. HSE06 often makes so wide a gap too narrow, by a few tenths of an eV or, in the widest, by over 2 eV, so levels may lie further from one edge or both than is given, and one just inside the true gap may be missed. The edges' error also passes into the formation energies of charged states, and of those with a shallow or localised carrier.", "The remaining notes are on the crystal's structure and ground state.", "The gap in r²SCAN is typically 20 to 30% too narrow, by our tests."], "caution": "Some of these results are doubtful; see the notes after them.", "structure": {"cell": {"a": 5.594}, "sites": [["Mg", "3c", 0, 0.5, 0.5], ["Zn", "1a", 0, 0, 0], ["S", "4e", 0.2437, 0.2437, 0.2437]], "relaxed_in": "r²SCAN", "starting_structure": "a calculated one from the Alexandria database"}, "values": {"host_band_gap_eV": 4.1, "stable_charges": [1, 0, -1], "transition_levels": [{"charges": "+1/0", "above_valence_band_eV": null, "below_conduction_band_eV": null}, {"charges": "0/-1", "above_valence_band_eV": 1.13, "below_conduction_band_eV": 2.97, "kind": "hole localised at the defect"}], "formation_energy_with_fermi_level_at_valence_band_top_eV": {"+1": 0.95, "0": 1.12, "-1": 2.25}, "formation_energy_with_fermi_level_in_mid_gap_eV": 0.2, "growth_for_these_energies": {"favours_the_defect": "most", "chemical_potentials_from_elements_at_0_K_eV": {"Li": -2.27, "Mg": -3.35}, "in_equilibrium_with": ["the phases into which the crystal would decompose, in its place", "elemental S", "solid MgS from the Materials Project", "solid Li₂S from the Materials Project"]}, "unpaired_electrons": {"+1": 0, "0": 1, "-1": 0}, "capture_of_a_carrier": {"charge_before": 0, "captures": "electron", "zero_phonon_line_eV": 2.97, "relaxation_energy_eV": 0.8, "mean_phonon_energy_meV": 30, "huang_rhys_factor": 26.8, "classical_barrier_to_nonradiative_capture_eV": 1.45, "emission_peak_if_radiative_eV": 2.16, "emission_width_at_300_K_eV": 0.51}}, "ground_state": {"method": "r²SCAN", "program": "our DFT code", "energy_above_hull_meV_per_atom": 35, "magnetic_order": "none"}, "notes_on_the_results": {"notes": ["Charges from +3 to −1 were calculated, in a supercell of 48 atoms whose images lie 9.7 Å apart. There, at one mean-value k-point, away from Γ, VASP relaxed 18 defect structures with PBEsol, and then, with r²SCAN, the best at each charge that the defect held. A relaxation stops, often at its first step in the second functional, once it is predicted to gain under 4 meV more in the first or 8 meV in the second, and that gain is counted. One that runs out of steps may have up to 50 meV left. The size correction (after Kumagai and Oba) uses a static permittivity of 6.8.", "Aligned by the mean electrostatic potential, HSE06's valence-band top lies 0.45 eV below r²SCAN's, and its conduction-band bottom 0.08 eV above r²SCAN's, whose gap is 3.57 eV with the supercell's settings. Unless it is said below, a deep level stays put while those edges move, so its depth changes by that edge's shift.", "The level (+1/0) isn't settled, since if the localised hole comes out too deep, it comes out too near the valence band. The crossing (+1/−1) doesn't depend on that, and lies 0.65 eV above the valence-band top. At the level (0/−1) the hole is localised on a single S (one with 1 Li, 2 Mg and 1 Zn neighbours). Its energy is taken from the orbital that it empties, in the distorted cell with that orbital filled, since r²SCAN would spread it out, and moves with the valence-band top from r²SCAN to HSE06.", "At a charge of −1, it has 4 S at 2.42 Å, where Mg had 4 S at 2.44 Å. At a charge of +1, it has 4 S at 2.30 to 2.44 Å, where Mg had 4 S at 2.44 Å, and lies 0.4 Å off the site, and 2 S atoms have moved 1.0 Å off their sites, and two S have formed a bond of 2.12 Å. At a charge of 0 the defect has the localised hole. 76% of its orbital is on one S. The S's bond to Zn, of 2.31 Å, lengthens by 0.10 Å, its 2 bonds to Mg, of 2.41 Å, lengthen by 0.10 Å, and its bond to Li, of 2.43 Å, lengthens by 0.65 Å. The S moves 0.37 Å relative to those neighbours.", "These energies put the crystal 35 meV per atom above its competing phases of other formulas, so it is taken as level with them, which narrows the chemical potentials' range or fixes them.", "At a charge of 0 the defect can capture an electron from the conduction-band bottom, which frees 2.97 eV. The atoms then move, by 3.2 amu^½ Å in mass-weighted distance, and give 0.80 eV to phonons, so the emission peaks at 2.16 eV. Of that relaxation, 0.18 eV is the correction for the cell's size, mostly for the ions' polarisation beyond it. The motion and its forces are only those within the cell. By the forces that set off that motion, the phonons' mean energy is 30 meV, and so the Huang–Rhys factor is 27. That makes the band 0.37 eV wide at half its height in the cold, and 0.51 eV at 300 K. The two states' parabolas cross 1.5 eV up, which is the classical barrier to capture without light. Any error in HSE06's gap passes into these energies. Stiff modes rule the phonons' mean energy, so the Huang–Rhys factor is a lower bound. In our tests in GaN, this method's emission peaks were 0.15 to 0.9 eV too low.", "These numbers aren't settled, and are only for information. Counted from the valence-band top, the runs put the level (+1/0) at 0.17 eV.", "With the Fermi level less than 1.85 eV below the conduction-band bottom its energy is below zero, so it would form until it had pushed the Fermi level back."]}, "run_times": {"this_property": ["Our DFT code, r²SCAN single point (8 atoms, 54 k-points): 2 s on 4 vCPUs (AMD EPYC 9R45).", "Our DFT code, HSE06 single point (8 atoms, 32 k-points): 11 s on 16 vCPUs (AMD EPYC).", "Our DFT code, r²SCAN single point with band energies (8 atoms, 108 k-points, bands at 4 k-points): 6 s on 4 vCPUs (AMD EPYC).", "Our DFT code, r²SCAN DFPT Γ-point phonons, permittivity and Born charges with their ground state (8 atoms, 54 k-points, further k-points of its own for the field's response): 38 s on 4 vCPUs (AMD EPYC).", "pydefect, finite-size charge corrections, 23 runs: 2 to 3 s each on 4 vCPUs (AMD EPYC), summing to 56 s.", "Its runs, timed or not, include those on the perfect crystal, and any on an element, but not those behind its hull of competing phases."]}}